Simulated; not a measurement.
{"formula": "Bi2CuAlS5", "space_group": "Cmc2_1", "property": "effective masses", "method": {"name": "r²SCAN without spin–orbit coupling or phonons, as the bare bands' conductivity masses, averaged over each edge's carriers at 300 K", "program": "The DFT code and BoltzTraP2 26.3.1", "known_error": "Without spin–orbit coupling, masses in compounds of Tl, Pb, Bi, Po or At can be far off, and in our tests on two lead chalcogenides were about four times the measured ones or more."}, "notes": ["A carrier's mass is the harmonic mean over directions.", "The distance to the next band is the least at one k-point, among the states within 0.1 eV of the edge.", "Spin–orbit coupling on its heavy atoms can change the masses markedly.", "Coordinates of k are in the reciprocal axes of the conventional cell.", "The remaining notes are on the crystal's structure and ground state.", "The ground state's two gaps alone don't show whether spin–orbit coupling has inverted the bands.", "r²SCAN puts Cu's and Ag's filled d levels too high, so such a compound's gap is typically 0.6 to 1.1 eV too narrow, and can close.", "With spin–orbit coupling a gap in r²SCAN is usually too narrow, unless the bands are inverted, so it needn't be nearer the real one than the gap without."], "structure": {"cell": {"a": 3.793, "b": 17.783, "c": 11.771}, "sites": [["Bi", "4a", 0, 0.0989, 0], ["Bi", "4a", 0, 0.1507, 0.4251], ["Cu", "4a", 0, 0.4573, 0.1949], ["Al", "4a", 0, 0.2073, 0.7383], ["S", "4a", 0, 0.0747, 0.7778], ["S", "4a", 0, 0.2906, 0.1085], ["S", "4a", 0, 0.2928, 0.3853], ["S", "4a", 0, 0.344, 0.7633], ["S", "4a", 0, 0.4955, 0.0178]], "relaxed_in": "r²SCAN", "starting_structure": "a calculated one from the Alexandria database"}, "values": {"electron_mass_mₑ": 0.9, "electron_masses_by_direction_mₑ": {"along c": 0.79, "along b": 0.9, "along a": 1.1}, "electron_density_of_states_mass_mₑ": 2.6, "effective_density_of_conduction_states_at_300_K_per_cm3": 1.1e+20, "conduction_bottom_at": "near k = (0.33, 0, 0)", "distance_to_the_next_conduction_band_eV": 0.0, "hole_mass_mₑ": 0.99, "hole_masses_by_direction_mₑ": {"along a": 0.43, "along c": 1.5, "along b": 34}, "hole_density_of_states_mass_mₑ": 1.8, "effective_density_of_valence_states_at_300_K_per_cm3": 6e+19, "valence_top_at": "Γ", "distance_to_the_next_valence_band_eV": 0.14}, "ground_state": {"method": "r²SCAN", "program": "dft", "energy_above_hull_meV_per_atom": 100, "magnetic_order": "none"}, "notes_on_the_results": {"notes": ["The conduction band comes within 0.02 eV of its bottom at a point near k = (0.38, 1, 0.44) too."]}, "run_times": {"this_property": ["r²SCAN single point with band energies, 6 runs (18 atoms, 81 k-points): from 17 s (bands at 34 k-points) to 66 s (bands at 320 k-points) on 16 vCPUs (AMD EPYC), summing to 3.9 min.", "r²SCAN single point with band energies (18 atoms, 81 k-points, bands at 1 k-point): 28 s on 4 vCPUs (AMD EPYC).", "BoltzTraP2, band interpolation and Boltzmann transport (18 atoms, 6 bands, 639 irreducible k-points): 15 s on 4 vCPUs (AMD EPYC).", "Together these used 65 vCPU-minutes."]}}